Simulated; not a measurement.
{"title": "Diffusion of Ta through Ni₃Si, by Ni vacancies", "series": ["Guests in Ni₃Si, on the Ni site", "Ta in silicides, on a metal's site"], "method": "Plane-wave PAW DFT in our DFT code, in a neutral periodic cell of the ideal crystal, of fixed size, at 0 K, with no zero-point energy or spin–orbit coupling. The learned potential PET-MAD-S 1.6 proposed starting structures, and gives none of the values. r²SCAN relaxed them with quicker settings: a 2×2×2 k-mesh, a smearing of 0.2 eV, coarser grids, larger cores for a host's late metals, and plane waves that fade out around 390 eV. r²SCAN's energies are single points at those structures, on a 7×7×7 mesh (interpolated from a coarser one) with that cutoff at 510 eV and a search for lower electronic and magnetic states, and are extrapolated from a smearing of 0.1 eV to none. PBEsol, RPBE and optB86b-vdW gave single points on the coarse mesh, with spin only where r²SCAN has moments and with those structures stretched to each one's own lattice, and take r²SCAN's correction for the mesh. Tantalum has 13 valence electrons.", "search": "The potential found 9 forms and tried 40 paths between them. r²SCAN then made 9 relaxations, screened the saddles that could matter by single points, and made 4 climbing-image elastic bands, from bent starts. No saddle's vibrations were calculated. The search allows one vacancy, within 4.5 Å of the guest, and at most one host atom on a wrong site, so it leaves out clusters of vacancies. This is diffusion through the perfect lattice, while in a real film grain boundaries are often much faster.", "definitions": "The migration barrier is the highest saddle of the lowest path found on which the guest can travel without end, over the defect's lowest form. The pair has to travel as a whole, so the vacancy must also get round the guest, or leave it and come back. A binding energy is positive where the two attract. The activation energies are the highest saddle over the lone guest on its site, with and without the cost of making the vacancy, and hold at low temperature while few guests are paired. But where a vacancy costs less than the binding energy, most guests on these sites are paired in equilibrium, so the one with equilibrium vacancies counts from the pair, and equals the migration barrier. Clusters aren't allowed for. A guest that prefers another sort of site has to pay that difference too. A removed host atom goes to a reservoir at either of two limits. Each is where the host meets that pure element (face-centred cubic Ni; diamond-cubic Si) or, if that comes first, where the other element's vacancies cost nothing. Each method has its own limits, which are named as in r²SCAN. These are outer bounds, which ignore antisites, the host's other compounds and any that the guest would form. A relaxation volume is by how much the defect would swell a free crystal, and directions are on the conventional cell's three axes.", "known_errors": "Against measurements, the main method's activation energies with equilibrium vacancies, taken at a pure element's chemical potential or midway between the two and not at these records' narrower limits, were 51% off on average (2.25 eV, and at worst 101% too high, for Mo in MoSi₂) for 10 cases in TiC, ZrC, NbC, NiAl, MoSi₂, TiSi₂, CoSi₂ and TiN, and 9 were too high. That misses our mark for the values. The other functionals erred alike. The cell's size and the search's limits explain a part. The rest, which wasn't tested, is probably that real samples are off stoichiometry, and diffuse by clusters of defects or along boundaries. So diffusion in a real film may be many decades faster. The barrier wasn't checked apart from the other terms. In tests, a final mesh 1.6 times as dense moved 9 barriers by 0.01 eV on average (0.4% of their size, and 0.03 eV at most), and 21 vacancies' formation energies by 0.03 eV on average (1.4% of their size, and 0.13 eV at most). Cells of twice the size moved 14 barriers by 0.09 eV on average (3.0% of their size, and 0.39 eV at most), and 12 vacancies' formation energies by 0.07 eV on average (2.3% of their size, and 0.29 eV at most). VASP in our DFT code's place moved 7 barriers by 0.01 eV on average (0.3% of their size, and 0.02 eV at most), and 4 vacancies' formation energies by 0.01 eV on average (0.3% of their size, and 0.02 eV at most). The search can miss a lower path or form. Of 53 routes that a test searched again, twice as hard and with other potentials, 4 ended with a saddle or a resting form over 0.1 eV lower, and 2 with one that much higher, by up to 23% of the barrier. Binding energies are less sure in proportion. The denser mesh moved 7 of them by 0.03 eV on average (9% of their size, and 0.06 eV at most), and the larger cells moved 10 by 0.04 eV (10%, and 0.14 eV at most).", "doubts": ["Some of these results are doubtful; see the notes after them."], "host": {"name": "Ni₃Si", "structure": "Cu₃Au type", "space_group": "Pm-3m (221)", "r²SCAN lattice constants, Å": [3.464, 3.464, 3.464], "r²SCAN bulk modulus, GPa": 240, "supercell": "108 sites, at least 10.39 Å from their images", "formation energy, eV per atom": {"r²SCAN": -0.43, "PBEsol": -0.53, "RPBE": -0.43, "optB86b-vdW": -0.45}, "r²SCAN mean Bader charges, e": {"Ni": -0.16, "Si": 0.47}, "r²SCAN chemical potentials, in eV from the pure elements'": {"Ni-rich": {"Ni": 0.0, "Si": -1.74}, "Si-rich": {"Ni": -0.58, "Si": 0.0}}}, "values": {"migration barrier, eV": {"r²SCAN": 1.22, "PBEsol": 1.21, "RPBE": 0.92, "optB86b-vdW": 1.07}, "vacancy's formation energy, eV": {"against pure Ni": {"r²SCAN": 1.57, "PBEsol": 1.7, "RPBE": 1.43, "optB86b-vdW": 1.56}, "Ni-rich": {"r²SCAN": 1.57, "PBEsol": 1.7, "RPBE": 1.43, "optB86b-vdW": 1.56}, "Si-rich": {"r²SCAN": 0.99, "PBEsol": 1.0, "RPBE": 0.86, "optB86b-vdW": 0.96}}, "activation energy with equilibrium vacancies, eV": {"Ni-rich": {"PBEsol": 2.45, "RPBE": 2.03, "optB86b-vdW": 2.21}, "Si-rich": {"PBEsol": 1.75, "RPBE": 1.46, "optB86b-vdW": 1.61}}, "binding energy of the lowest pair, eV": {"PBEsol": 0.46, "RPBE": 0.33, "optB86b-vdW": 0.42}, "activation energy at a fixed concentration of vacancies, eV": {"PBEsol": 0.75, "RPBE": 0.6, "optB86b-vdW": 0.66}, "r²SCAN binding energy of a pair 4.24 Å apart, partly with the quicker settings, eV": 0.03, "the path's highest hop that moves the guest": {"in which": "the guest moves 1.89 Å", "its top over the lowest pair, eV": {"r²SCAN": 0.61, "PBEsol": 0.58, "RPBE": 0.5, "optB86b-vdW": 0.55}}, "directions": "That barrier is for travel in all three dimensions."}, "rates": {"about": "Each is log₁₀ of a rate in s⁻¹, as ν exp(−E/kT) with that functional's energy. ν is 4.2 THz, the frequency in a sine-shaped well of the limiting hop's r²SCAN height, length and mass. That leaves out the entropy and the number of equivalent hops, which can add two or more decades, and an error of 0.1 eV is 0.75 decades at 400 °C.", "one pair's passages over the highest saddle": {"100 °C": {"r²SCAN": -3.8, "PBEsol": -3.7, "RPBE": 0.2, "optB86b-vdW": -1.8}, "400 °C": {"r²SCAN": 3.5, "PBEsol": 3.6, "RPBE": 5.7, "optB86b-vdW": 4.6}, "800 °C": {"r²SCAN": 6.9, "PBEsol": 6.9, "RPBE": 8.3, "optB86b-vdW": 7.6}}}, "the lowest form, in r²SCAN": {"form": "The guest is on a site of Si, 0.15 Å from its centre. Empty or shared site: Ni (2.4 Å from the guest). An atom of Si (2.6 Å from the guest) stands on a site of Ni.", "guest's nearest atoms' distances, Å": {"Ni": [2.41, 2.44, 2.45, 2.46, 2.47, 2.47, 2.5, 2.51, 2.57, 2.58], "Si": [2.62]}, "guest's Bader charge, e": 1.33, "guest's Bader volume, Å³": 12.3, "guest's moment, μB": 0.0, "relaxation volume, Å³": 5.5}, "the highest saddle, in r²SCAN": {"on a hop in which": "an atom of Ni moves 2.29 Å", "that atom's nearest atoms' distances, Å": {"Si": [2.2, 2.2], "Ni": [2.38, 2.38, 2.52, 2.61, 2.82], "Ta": [2.67]}, "guest's nearest atoms' distances, Å": {"Ni": [2.46, 2.46, 2.52, 2.52, 2.57, 2.57, 2.63, 2.67, 3.03], "Si": [2.58, 2.58, 2.71, 2.71]}, "guest's Bader charge, e": 1.26, "guest's Bader volume, Å³": 12.4, "guest's moment, μB": 0.0, "relaxation volume, Å³": 8.1}, "path": {"about": "Energies here are r²SCAN's with the quicker settings, over form A, which is the lowest with the final ones. These hops can be repeated without end, and each round advances the guest by 2.45 Å along [0 1 -1] on average.", "forms": {"A": {"energy, eV": 0.0, "form": "The guest is on a site of Si, 0.15 Å from its centre. Empty or shared site: Ni (2.4 Å from the guest). An atom of Si (2.6 Å from the guest) stands on a site of Ni."}, "B": {"energy, eV": 0.0, "form": "The guest is on a site of Ni, 0.28 Å from its centre. Empty site: Ni (2.2 Å from the guest)."}, "C": {"energy, eV": 0.3, "form": "The guest is on a site of Ni, 0.03 Å from its centre. Empty site: Ni (3.4 Å from the guest)."}, "D": {"energy, eV": 0.26, "form": "The guest is on a site of Ni, 0.02 Å from its centre. Empty site: Ni (3.5 Å from the guest)."}}, "hops": [{"from": "B", "to": "C", "in which": "an atom of Ni moves 2.29 Å", "top, eV": 1.11}, {"from": "C", "to": "B", "in which": "an atom of Ni moves 2.29 Å", "top, eV": 1.11}, {"from": "B", "to": "D", "in which": "an atom of Ni moves 2.15 Å", "top, eV": 0.97}, {"from": "D", "to": "B", "in which": "an atom of Ni moves 2.15 Å", "top, eV": 0.97}, {"from": "B", "to": "B", "in which": "the guest moves 1.89 Å", "top, eV": 0.5}]}, "notes_on_the_results": {"doubts": ["A host atom's hop limits the path, and atoms can take wrong sites well under its top. Cycles with two host atoms on wrong sites weren't tried, so the barrier is an upper bound.", "The host's atoms are arranged otherwise in the lowest pair than round the lone vacancy. The other methods take r²SCAN's choice for each, which may itself make their binding energies differ."]}, "run_times": ["r²SCAN relaxation of the perfect supercell, in our DFT code (108 atoms): 38 s on 16 vCPUs (AMD EPYC).", "r²SCAN single points at the full cutoff, on the fine mesh with a search for lower electronic states, and on the coarse mesh, in our DFT code, 8 runs (107 to 108 atoms): 40 to 80 s each on one H100.", "single points in PBEsol, RPBE, optB86b-vdW, in our DFT code, 4 runs (107 to 108 atoms): 10 to 29 s each on one H100.", "relaxations of a reference crystal or molecule in each functional, in our DFT code, 8 runs (1 to 8 atoms): 5 to 20 s each on 8 vCPUs (AMD EPYC).", "a search for forms and paths with the learned potential PET-MAD-S 1.6, which only proposes structures (107 atoms): 388 s on 8 vCPUs (AMD EPYC).", "a stretch of the search for the lowest path, which is many r²SCAN relaxations and elastic bands, in our DFT code (107 atoms): 67 s on one H100.", "a search for single sites' forms with the learned potential PET-MAD-S 1.6, which only proposes structures, 2 runs (107 to 108 atoms): 121 to 270 s each on 4 vCPUs (AMD EPYC, Intel Xeon).", "r²SCAN relaxations of one site, in our DFT code, 2 runs (107 to 108 atoms): 91 to 102 s each on 8 vCPUs (AMD EPYC)."]}